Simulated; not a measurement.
{"formula": "CsAgZnSe2", "space_group": "Cmme", "property": "relaxed structure and formation energy", "method": {"name": "r²SCAN+rVV10", "program": "dft"}, "notes": ["A learned potential took the relaxation's first steps, and DFT finished it. No distortion of lower symmetry was looked for, except any that an order of spins or orbitals brings, so the crystal may be unstable against one.", "The hull is built from a list of measured and predicted phases of these elements, in the same method. Most of those were relaxed by a learned potential and then loosely by DFT, which in a few left the potential's cell as it was.", "In our tests the cohesive energies of 22 transition metals missed by 0.4 eV per atom on average, and a compound carries its elements' errors in proportion.", "The formation energy is relative to bcc Cs, fcc Ag, hcp Zn and trigonal Se.", "Our list of phases has no other structure of this formula, so none was compared.", "r²SCAN+rVV10 puts Cu's and Ag's filled d levels too high, so such a compound's gap is typically 0.6 to 1.1 eV too narrow, and can close."], "structure": {"cell": {"a": 6.111, "b": 14.027, "c": 6.602}, "sites": [["Cs", "4g", 0, 0.25, 0.2321], ["Ag", "4c", 0, 0, 0], ["Zn", "4b", 0.25, 0, 0.5], ["Se", "8m", 0, 0.1047, 0.698]], "relaxed_in": "r²SCAN+rVV10", "before_relaxation": {"source": "a calculated one, made by putting other elements into a structure from the Materials Project or the Crystallography Open Database and relaxing it with the learned potential PET-OMat", "space_group": "Cmme", "cell": {"a": 6.281, "b": 14.587, "c": 6.771}, "sites": [["Cs", "4g", 0, 0.25, 0.2517], ["Ag", "4c", 0, 0, 0], ["Zn", "4b", 0.25, 0, 0.5], ["Se", "8m", 0, 0.0992, 0.6988]]}}, "values": {"formation_energy_eV_per_atom": -0.867, "energy_above_hull_meV_per_atom": 11, "cohesive_energy_eV_per_atom": 3.07, "band_gap_eV": 2.32, "gap_is_direct": false, "least_direct_gap_eV": 2.35, "density_g_per_cm3": 5.45, "volume_Å3_per_atom": 28.3, "magnetic_order": "none", "dimensions_of_bonding": 3, "is_polar": false, "nearest_neighbours_Å": {"Ag–Se": 2.48, "Zn–Se": 2.49, "Cs–Se": 3.69}, "neighbours": {"Cs": "8 Se (2 at 3.69, 4 at 3.70 and 2 at 4.07 Å) and 2 Ag at 3.83 Å [distorted CsSe₈ cube]", "Ag": "2 Se at 2.48 Å (180° apart) and 2 Ag at 3.06 Å", "Zn": "4 Se at 2.49 Å and 2 Zn at 3.06 Å [ZnSe₄ tetrahedron, angles 104 to 117°]", "Se": "1 Ag at 2.48 Å, 2 Zn at 2.49 Å and 4 Cs (1 at 3.69, 2 at 3.70 and 1 at 4.07 Å)"}, "shortest_distances_of_other_pairs_Å": {"Ag–Zn": 3.64}, "lowest_mixture_of_other_formulas": [{"formula": "Cs2Zn3Se4", "space_group": "Ibam", "share_of_atoms": 0.6, "formation_energy_eV_per_atom": -1.108, "structure_is_by_analogy": true}, {"formula": "CsAg3Se2", "space_group": "C2/m", "share_of_atoms": 0.4, "formation_energy_eV_per_atom": -0.534, "structure_is_from": "the Materials Project"}], "energy_above_that_mixture_meV_per_atom": 11}, "notes_on_the_results": {"notes": ["Through its 4 Se, Zn shares edges with 2 Zn. That count leaves out Cs and Ag.", "The relaxed crystal is itself among the listed phases, one from Alexandria.", "No moments survive from a start with parallel spins.", "The band gap is indirect, from the zone-boundary point k = (0, 0, 0.5) to Γ. The least direct gap lies at Γ. Here k is in the reciprocal axes of the conventional cell."], "on_the_method": {"known_error": "On compounds with a large volume per atom in our tests, it missed measured formation enthalpies by 0.06 eV per atom and volumes by 1.7% on average. Its competing phases and elements may have used any of our builds. Put on one zero, their energies agreed within 0.13 meV per atom in nine of ten, but about one magnetic run in fifty ended in another state."}}, "run_times": {"relaxation_and_ground_state": ["The learned potential PET-MAD, first guess at the structure, which DFT may not use (10 atoms): 11 s on 4 vCPUs (Intel Xeon).", "r²SCAN+rVV10 single point, 2 runs (10 atoms): 16 s (36 k-points, spin-polarised) and 19 s (144 k-points) on 4 vCPUs (Intel Xeon).", "r²SCAN+rVV10 relaxation (10 atoms, 36 k-points, 5 steps): 33 s on 4 vCPUs (Intel Xeon).", "r²SCAN+rVV10 single point with band energies (10 atoms, 36 k-points, bands at 64 k-points): 5 s on 16 vCPUs (AMD EPYC).", "r²SCAN+rVV10 single point with band energies (10 atoms, 36 k-points, bands at 15 k-points): 23 s on 4 vCPUs (Intel Xeon).", "Together these used 8.1 vCPU-minutes."]}}